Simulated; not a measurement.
{"formula": "MgSb2Se4", "space_group": "C2/m", "property": "spin–orbit splittings at the band edges", "method": {"name": "r²SCAN with spin–orbit coupling", "program": "dft", "known_error": "In our tests on 11 semiconductors with no atom heavier than tellurium, r²SCAN's split-off energies were typically 5% under the measured ones (in Carrier and Wei, arXiv:cond-mat/0403409), while its gaps are usually too narrow, and its spin splittings have had only one test against measurement (Sakano et al., arXiv:1205.3005)."}, "notes": ["The bands, and so the gap, were made self-consistent with spin–orbit coupling, with no atom moved.", "The crystal has an inversion, which with time reversal keeps every level twofold, so no band's spins are split.", "Coordinates of k are in the reciprocal axes of the conventional cell.", "The remaining notes are on the crystal's structure and ground state.", "Without spin–orbit coupling, a narrow gap in r²SCAN+rVV10 of a compound of Sb, Te, Hg or Tl can be too wide as well as too narrow."], "structure": {"cell": {"a": 13.222, "b": 3.961, "c": 7.781, "beta": 103.13}, "sites": [["Mg", "2a", 0, 0, 0], ["Sb", "4i", 0.2646, 0, 0.7604], ["Se", "4i", 0.1194, 0, 0.3365], ["Se", "4i", 0.3784, 0, 0.0831]], "relaxed_in": "r²SCAN+rVV10", "starting_structure": "a guess, made by putting other elements into another crystal's structure, and relaxing or resizing it with learned potentials"}, "values": {"r²SCAN_gap_without_the_coupling_eV": 0.97, "r²SCAN_gap_with_the_coupling_eV": 0.92, "valence_top_at": "near k = (0.01, 0.05, −0.5)", "conduction_bottom_at": "zone-boundary point k = (1, 0, 0)", "valence_spin_splitting_meV": 0, "valence_spin_splitting_coefficient_α_eV_Å": 0, "conduction_spin_splitting_meV": 0, "conduction_spin_splitting_coefficient_α_eV_Å": 0}, "ground_state": {"method": "r²SCAN+rVV10", "program": "dft", "energy_above_hull_meV_per_atom": 9, "magnetic_order": "none"}, "notes_on_the_results": {"notes": ["Without the coupling, neither edge is a threefold level that lies clear of the other bands, so no split-off energy is given."]}, "run_times": {"this_property": ["r²SCAN single point, 2 runs (7 atoms): 6 s (60 k-points) and 12 s (200 k-points) on 4 vCPUs (AMD EPYC).", "r²SCAN single point with band energies, 3 runs (7 atoms, 60 k-points): from 6 s (bands at 15 k-points) to 15 s (bands at 103 k-points) on 4 vCPUs (AMD EPYC), summing to 29 s.", "r²SCAN+SOC single point with band energies (7 atoms, 60 k-points, with a search for the band edges over many further k-points): 11 s on 16 vCPUs (AMD EPYC).", "Together these used 6.1 vCPU-minutes."]}}